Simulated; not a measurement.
{"formula": "BiScTeO6", "space_group": "P-31c", "property": "surface energy and band edges", "of": {"face": "(1 0 -1 2)", "termination": "O, with O at 0.08 Å and O at 0.21 Å beneath it as cut"}, "method": {"name": "r²SCAN on a slab, with HSE06 for the band edges that are marked so", "program": "dft", "known_error": "In our tests on ten faces, ionisation energies were on average 0.4 eV off in HSE06 and 0.8 in r²SCAN, and up to 1.1 and 1.7 too low (MgO), and seven faces' affinities 0.3 and 0.4 eV off on average, and up to 0.9 and 1.2; the surface energy is untested."}, "notes": ["The band edges are the crystal's own, and leave out the face's states in the gap.", "The cut breaks 5.5 Bi–O (2.39 Å), 2.8 Sc–O (2.10 Å) and 2.8 Te–O (1.93 Å) bonds per nm², for the two new faces together.", "The slab is bare and stoichiometric. A learned potential (PET-OMat) chose its cut and starting positions, from which r²SCAN relaxed it, with its middle held. A reconstruction may have been missed.", "The remaining notes are on the crystal's structure and ground state.", "With spin–orbit coupling a gap in r²SCAN is usually too narrow, so it needn't be nearer the real one than the gap without."], "caution": "Some of these results are doubtful; see the notes after them.", "values": {"surface_energy_J_per_m2": 0.85, "ionisation_energy_eV": 6.74, "electron_affinity_eV": 4.11, "ionisation_energy_hse06_eV": 7.26, "electron_affinity_hse06_eV": 3.79, "gap_at_face_eV": 2.53, "empty_surface_states_below_conduction_bottom_eV": 0.1, "tensile_surface_stress_averaged_over_directions_N_per_m": 0.3, "outer_atoms_move_out_from_slab_middle_A": {"O": -0.03}}, "structure": {"cell": {"a": 5.357, "c": 9.79}, "sites": [["Bi", "2b", 0, 0, 0], ["Sc", "2c", "1/3", "2/3", 0.25], ["Te", "2d", "2/3", "1/3", 0.25], ["O", "12i", 0.0244, 0.3778, 0.6401]], "relaxed_in": "r²SCAN", "starting_structure": "a calculated one from the Alexandria database", "slab": {"atoms": 108, "thickness_A": 20.2, "surface_cell": {"a": 5.36, "b": 13.49, "gamma": 90.0}}}, "ground_state": {"method": "r²SCAN", "program": "dft", "energy_above_hull_meV_per_atom": 24, "magnetic_order": "none"}, "notes_on_the_results": {"notes": ["The surface stress isn't converged with thickness: a thinner slab gives 0.1 N/m.", "The values leave out spin–orbit coupling, which takes the crystal's gap from 2.63 to 2.34 eV, and can move both band edges.", "The remaining notes are on the crystal's structure and ground state.", "Without spin–orbit coupling, a wide gap in r²SCAN of an oxide of Bi is typically within about 10% of the measured edge of absorption."]}, "run_times": {"this_property": ["The learned potential PET-OMat, first guess at the structure, which DFT may not use (18 atoms): 8 s on 4 vCPUs (Intel Xeon).", "The learned potential PET-OMat, screening and relaxations of candidate slabs, 3 runs (at most 128 atoms): from 2.4 min (1 face) to 13 min (14 faces) on 16 vCPUs (AMD EPYC), summing to 20 min.", "r²SCAN relaxation in a fixed cell, 6 runs (6 k-points, cell with vacuum): from 27 s (54 atoms, 7 steps) to 1.7 min (108 atoms, 8 steps) on 16 vCPUs (AMD EPYC), summing to 5.4 min.", "r²SCAN single point, 10 runs: from 9 s (36 atoms, 36 k-points) to 71 s (108 atoms, 12 k-points, cell with vacuum) on 16 vCPUs (AMD EPYC), summing to 4.8 min.", "r²SCAN single point, 2 runs (18 atoms): 13 s (64 k-points) and 18 s (72 k-points) on 4 vCPUs (AMD EPYC).", "r²SCAN single point with band energies, 3 runs (bands at 22 k-points, cell with vacuum): from 78 s (90 atoms, 12 k-points) to 2.2 min (108 atoms, 12 k-points) on 16 vCPUs (AMD EPYC), summing to 5.3 min.", "r²SCAN single point with band energies, 2 runs (18 atoms, 48 k-points, bands at 1 k-point): 7 to 9 s each on 4 vCPUs (AMD EPYC).", "HSE06 single point with band energies (18 atoms, 48 k-points, bands at 1 k-point): 21 s on 16 vCPUs (AMD EPYC).", "HSE06 single point, 3 runs (cell with vacuum): from 88 s (54 atoms, 6 k-points) to 2.9 min (72 atoms, 6 k-points) on 16 vCPUs (AMD EPYC), summing to 5.9 min.", "Together these used 11 vCPU-hours.", "These runs were for 3 cuts of its faces together."]}}